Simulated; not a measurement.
{"material": "amorphous Si₉₁B₉ oxynitride with 90% N", "nominal_atomic_percent": {"B": 3.83, "N": 51.67, "O": 5.74, "Si": 38.75}, "how_its_cells_were_made": "The learned potential PET-MAD-S 1.6 cooled 6 melts of about 101 atoms (starting temperature 3900 to 4300 K) at 110 to 120 K/ps, with its pressure corrected to DFT's, to 45% of their starting temperature, and then to 300 K in a few ps. VASP, in r²SCAN+rVV10 without spin, then relaxed each glass's atoms and volume at 0 K. Springs kept the hot anions from pairing. So fast a quench leaves more disorder than a real glass has, and the composition may really crystallise or unmix.", "cell": "Number 3 of 6. One cell's values scatter about the glass's.", "atoms_in_the_cell": {"B": 4, "N": 52, "O": 6, "Si": 39}, "structure": {"method": "A learned potential's quench, last relaxed in r²SCAN+rVV10 by our DFT code.", "cubic_cell_side_angstrom": 10.19, "positions_angstrom": {"B": [[7.03, 0.44, 3.63], [7.0, 0.96, 1.21], [8.53, 6.59, 1.2], [1.3, 1.98, 5.95]], "N": [[8.35, 3.71, 6.47], [2.51, 6.41, 7.35], [9.52, 4.0, 8.94], [8.33, 1.26, 3.91], [8.15, 5.72, 5.19], [1.09, 1.22, 4.72], [9.19, 7.01, 7.67], [7.19, 5.22, 8.12], [9.81, 1.37, 8.78], [6.8, 3.57, 3.35], [4.5, 0.26, 0.41], [4.68, 2.36, 8.64], [5.61, 4.92, 5.85], [5.11, 10.11, 7.79], [6.46, 9.86, 4.7], [8.49, 9.15, 9.02], [8.49, 3.35, 1.46], [4.15, 3.21, 4.16], [8.16, 0.42, 0.67], [9.23, 9.68, 5.95], [2.49, 0.96, 8.87], [8.56, 8.04, 4.01], [4.57, 7.98, 5.98], [0.83, 7.61, 5.56], [1.07, 9.12, 3.28], [3.7, 5.78, 9.87], [3.39, 8.43, 9.05], [6.15, 7.5, 8.75], [0.26, 5.18, 1.19], [2.22, 7.79, 1.26], [9.62, 3.84, 3.81], [2.63, 2.35, 6.46], [6.36, 0.33, 2.36], [5.1, 7.81, 1.1], [1.02, 9.09, 7.86], [1.19, 6.56, 9.35], [4.08, 5.52, 2.38], [7.08, 8.34, 6.67], [3.6, 0.36, 4.79], [7.47, 1.68, 8.04], [3.17, 5.83, 4.81], [3.73, 3.06, 0.98], [9.49, 7.67, 1.18], [5.52, 2.16, 5.93], [7.83, 5.98, 2.25], [6.0, 4.83, 0.54], [1.94, 3.84, 2.9], [2.33, 0.81, 2.21], [5.89, 6.75, 3.94], [10.15, 2.16, 6.41], [0.6, 9.78, 0.34], [4.32, 8.71, 3.18]], "O": [[0.89, 2.63, 0.8], [0.72, 4.95, 5.85], [8.11, 6.18, 10.06], [6.36, 2.05, 0.61], [2.27, 3.83, 8.65], [0.58, 6.33, 3.4]], "Si": [[7.61, 6.59, 3.85], [4.79, 6.37, 5.29], [3.89, 1.96, 5.35], [2.22, 2.52, 1.75], [9.62, 1.0, 5.19], [0.16, 7.84, 3.99], [7.2, 4.98, 6.45], [0.91, 0.3, 8.97], [4.81, 7.1, 2.66], [9.88, 3.69, 0.43], [5.83, 1.56, 7.53], [5.51, 8.45, 7.37], [10.11, 8.38, 6.79], [1.61, 9.44, 1.66], [2.99, 2.45, 8.14], [1.98, 7.78, 8.32], [4.81, 1.98, 0.16], [3.87, 10.07, 9.03], [0.5, 4.78, 2.85], [4.31, 4.72, 0.89], [5.05, 9.49, 1.77], [7.78, 7.92, 8.13], [1.8, 6.19, 5.82], [9.08, 2.64, 7.72], [0.82, 6.81, 0.79], [9.39, 4.51, 5.36], [5.72, 3.5, 4.77], [2.39, 5.43, 8.76], [3.29, 4.58, 3.6], [8.3, 0.67, 9.1], [6.42, 5.94, 9.44], [8.86, 5.54, 8.53], [8.4, 2.84, 3.16], [2.11, 0.24, 3.86], [3.63, 7.45, 0.26], [4.77, 9.28, 4.73], [9.18, 9.2, 0.44], [7.14, 4.41, 1.81], [7.79, 8.97, 5.3]]}}, "density": {"method": "The volume that VASP's r²SCAN+rVV10 gave after the learned potential's quench.", "known_error": "It was 4% from the measured density (root mean square) in 45 oxide glasses and dense films.", "g_per_cm3": 3.08}, "thermal_conductivity": {"method": "Calculated by the harmonic theory of Allen and Feldman, in r²SCAN+rVV10 without spin, by our plane-wave PAW DFT code. That relaxed the cell's atoms again at its volume, to 0.003 eV/Å, and found its force constants by perturbation theory, at 500 eV and Γ. They were interpolated to 4×4×4 wavevectors, with the long-ranged forces of the Born charges. A mode's diffusivity sums its couplings to the others by the heat flux, and we gave that sum's delta function a Gaussian's standard deviation of 1.9 meV, which is four spacings of the lower half of the modes. The modes have Bose–Einstein statistics, and the structure is frozen at every temperature. Anharmonicity, the long free paths of sound waves, any electrons' heat and a film's interfaces are left out.", "known_error": "It usually reads low, and it failed its check on films. For about 55 bulk oxide glasses at room temperature, it gave a median 0.8 of the measured value, and 0.65 to 1.1 for eight in ten. About a quarter of those were measured as diffusivities, which we multiplied by our own heat capacities. For 19 oxide and nitride films the median was 0.8 too, but that range was 0.5 to 1.6, and it predicted the changes between one laboratory's films no better than assuming none. In–Zn and In–Ga–Zn oxides read 0.45 to 0.75, and no oxide of Hf or Zr could be checked. Other temperatures are nearly unchecked, and the cold values can be much lower still, as Si₃N₄'s was at 100 K.", "cautions": ["Some of these results are doubtful; see the notes after them."], "at_300_k_w_per_m_k": 1.45, "along_x_y_and_z_at_300_k_w_per_m_k": [1.42, 1.44, 1.48], "by_temperature_w_per_m_k": {"100 K": 0.485, "150 K": 0.816, "200 K": 1.08, "250 K": 1.29, "300 K": 1.45, "400 K": 1.66, "500 K": 1.79, "600 K": 1.88}, "notes_on_the_results": {"cautions": ["In this cell, halving or doubling the Gaussian changes the value at 100 K by 18%."]}}, "dielectric_response": {"method": "Perturbation theory in r²SCAN+rVV10 by our DFT code, on a shifted 2×2×2 mesh, with the ions' part from the harmonic modes at Γ. One soft mode can dominate that part in a cell.", "known_error": "These weren't themselves checked against measurements. In 356 oxide cells both constants were a median 2% above those of a method in VASP, whose static constant erred by about 25% against measured oxides. That one was 1.6 to 1.8 times too high for five of nine films with much La or Zr, and only 0.4 to 0.6 of the four highest measured constants, those of Nb₂O₅, SrTa₂O₆, LaLuO₃ and a bismuth borate.", "electronic_dielectric_constant": 4.09, "static_dielectric_constant": 8.4, "mean_born_charges_e": {"B": 2.23, "N": -2.43, "O": -2.14, "Si": 3.34}}, "run_times": ["r²SCAN+rVV10 relaxation, perturbation theory with a field and Allen–Feldman sums in our DFT code (101 atoms): 330 s on 16 vCPUs (AMD EPYC)."]}